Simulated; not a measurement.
{"formula": "C13H10N2O8", "space_group": "P-1", "property": "spin–orbit splittings at the band edges", "method": {"name": "r²SCAN with spin–orbit coupling", "program": "dft", "known_error": "In our tests on 11 semiconductors with no atom heavier than tellurium, r²SCAN's split-off energies were typically 5% under the measured ones (in Carrier and Wei, arXiv:cond-mat/0403409), while its gaps are usually too narrow, and its spin splittings have had only one test against measurement (Sakano et al., arXiv:1205.3005)."}, "notes": ["The bands, and so the gap, were made self-consistent with spin–orbit coupling, with no atom moved.", "The crystal has an inversion, which with time reversal keeps every level twofold, so no band's spins are split.", "Coordinates of k are in the reciprocal axes of the conventional cell.", "The remaining notes are on the crystal's structure and ground state.", "In a crystal of molecules, the gap in r²SCAN+rVV10 was typically 35 to 45% narrower than by G₀W₀ in our tests."], "structure": {"cell": {"a": 7.505, "b": 9.61, "c": 9.743, "alpha": 88.08, "beta": 67.23, "gamma": 70.16}, "sites": [["C", "2i", 0.0392, 0.3301, 0.0667], ["C", "2i", 0.2266, 0.7065, 0.3329], ["C", "2i", 0.2666, 0.5669, 0.7471], ["C", "2i", 0.2548, 0.0367, 0.6914], ["C", "2i", 0.2493, 0.8847, 0.4995], ["C", "2i", 0.2548, 0.0218, 0.5372], ["C", "2i", 0.2523, 0.2832, 0.4506], ["C", "2i", 0.2603, 0.1258, 0.4304], ["C", "2i", 0.2593, 0.8451, 0.3606], ["C", "2i", 0.2979, 0.6006, 0.8684], ["C", "2i", 0.279, 0.0818, 0.2887], ["C", "2i", 0.2838, 0.9427, 0.2507], ["C", "2i", 0.333, 0.8968, 0.0907], ["H", "2i", 0.0202, 0.3957, 0.2753], ["H", "2i", 0.0807, 0.6994, 0.0873], ["H", "2i", 0.2042, 0.2855, 0.0026], ["H", "2i", 0.239, 0.9575, 0.9297], ["H", "2i", 0.2354, 0.8082, 0.5835], ["H", "2i", 0.2276, 0.5154, 0.3991], ["H", "2i", 0.2802, 0.2333, 0.6575], ["H", "2i", 0.2992, 0.158, 0.2047], ["H", "2i", 0.3724, 0.5165, 0.6358], ["H", "2i", 0.4369, 0.5894, 0.8832], ["O", "2i", 0.1699, 0.69, 0.2344], ["O", "2i", 0.2031, 0.9867, 0.0395], ["O", "2i", 0.2066, 0.3713, 0.3606], ["O", "2i", 0.2625, 0.1566, 0.742], ["O", "2i", 0.2528, 0.9307, 0.7662], ["O", "2i", 0.2543, 0.6077, 0.4257], ["O", "2i", 0.2928, 0.3235, 0.5536], ["O", "2i", 0.4858, 0.7905, 0.0176], ["N", "2i", 0.0562, 0.6105, 0.7907], ["N", "2i", 0.1057, 0.6644, 0.9817]], "relaxed_in": "r²SCAN+rVV10", "starting_structure": "a measured one from the Crystallography Open Database"}, "values": {"r²SCAN_gap_without_the_coupling_eV": 3.05, "r²SCAN_gap_with_the_coupling_eV": 3.05, "valence_top_at": "near k = (0.33, −0.17, 0.17)", "conduction_bottom_at": "zone-boundary point k = (0.5, 0, 0.5)", "valence_spin_splitting_meV": 0, "valence_spin_splitting_coefficient_α_eV_Å": 0, "conduction_spin_splitting_meV": 0, "conduction_spin_splitting_coefficient_α_eV_Å": 0}, "ground_state": {"method": "r²SCAN+rVV10", "program": "dft", "energy_above_hull_meV_per_atom": 174, "magnetic_order": "none"}, "notes_on_the_results": {"notes": ["Without the coupling, neither edge is a threefold level that lies clear of the other bands, so no split-off energy is given.", "The remaining notes are on the crystal's structure and ground state.", "Its volume ends 6% smaller than in the measured structure from which it began. The calculation leaves out thermal and zero-point expansion."]}, "run_times": {"this_property": ["r²SCAN single point, 2 runs (66 atoms): 16 s (18 k-points) and 33 s (75 k-points) on 16 vCPUs (Intel Xeon).", "r²SCAN single point with band energies, 2 runs (66 atoms, 18 k-points): 29 s (bands at 47 k-points) and 66 s (bands at 90 k-points) on 16 vCPUs (Intel Xeon).", "r²SCAN+SOC single point with band energies (66 atoms, 18 k-points, with a search for the band edges over many further k-points): 19 s on 16 vCPUs (AMD EPYC).", "Together these used 43 vCPU-minutes."]}}